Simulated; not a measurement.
{"formula": "PtSnO4", "space_group": "I4_1md", "property": "lattice thermal conductivity", "of": {"temperature_K": 600}, "method": {"name": "the phonons' Boltzmann equation with three-phonon, four-phonon and isotope scattering, and wave-like tunnelling between branches, on forces from r²SCAN", "program": "The DFT code, phono3py 4.13 and FourPhonon 1.3, with our own scripts for the force constants", "known_error": "In our test of r²SCAN near 300 K on 44 crystals that are bonded in three dimensions, it lay typically 13% above single crystals' measured values and 50% above polycrystals', and one in ten was off by a factor of 2."}, "notes": ["The crystal is taken as perfectly ordered, and any mixing of its elements on one kind of site, as in a solid solution, would usually lower the conductivity, and greatly if their masses differ widely.", "The conductivity is a mean over directions, for the perfect lattice as it is at 0 K, whether or not that survives to this temperature.", "The force constants were fitted to the forces in 118 randomly displaced supercells, with Born charges found by perturbation theory with r²SCAN.", "The strongest bonds set the cubic forces' share, which says little of a loosely held atom.", "The carriers' medians are weighted by the heat that each mode carries, and that of the free path needn't be the product of the other two. These medians follow whichever modes still carry the heat, so more scattering can raise them.", "Branches are counted from the lowest at each wavevector.", "The phonons' mesh has 686 wavevectors, and a listed mode's share of the heat is that of all its equivalent wavevectors together. The modes nearest Γ also stand for the longer waves that the mesh misses, so their shares, and those of the lowest frequencies, depend on the mesh. The four-phonon rates are sampled at random, so the lifetime and share of a mode that is scattered mostly that way can be far off.", "Tunnelling between branches is in the conductivity, and is left out of the shares of the heat and of the medians.", "An element's sites are numbered in the order in which the structure lists them.", "Wavevectors q are in the reciprocal axes of the conventional cell.", "The values leave out spin–orbit coupling.", "The remaining notes are on the crystal's structure and ground state.", "In our tests on compounds of Rh, Ir, Pd, Pt or Au with oxygen or a halogen, the gap in r²SCAN was typically 30 to 50% narrower than HSE06's, which may itself be too wide."], "values": {"conductivity_W_per_m_K": 8.2, "conductivity_by_axis_W_per_m_K": {"a": 7.3, "b": 7.3, "c": 10}, "isotopically_pure_conductivity_W_per_m_K": 8.3, "conductivity_in_100_nm_grains_W_per_m_K": 6.3, "conductivity_by_axis_within_one_100_nm_grain_W_per_m_K": {"a": 5.6, "b": 5.6, "c": 7.7}, "frequency_below_which_heat_is_carried_in_100_nm_grains_cm-1": {"50%": 100, "90%": 202}, "percent_of_heat_by_the_lowest_three_branches_in_100_nm_grains": 57, "lattice_thermal_diffusivity_mm2_per_s": 2.5, "isochoric_heat_capacity_MJ_per_m3_K": 3.28, "heat_carriers": {"median_free_path_nm": 25, "median_speed_km_per_s": 3.3, "median_lifetime_ps": 6.3, "percent_of_heat_capacity_that_carries_half_the_heat": 1.7}, "frequency_below_which_heat_is_carried_cm-1": {"50%": 84, "90%": 186}, "percent_of_heat_by_frequency_cm-1": {"0 to 50": 17, "50 to 100": 42, "100 to 150": 22, "150 to 200": 11, "200 to 250": 3, "250 to 300": 3, "over 300": 2}, "percent_of_heat_by_branch": {"1": 30, "2": 28, "3": 5, "4": 14, "5": 3, "6": 4, "7 to 36": 16}, "modes_that_carry_the_most_heat": [{"branch": 2, "at": "q = (1/7, 0, 0)", "equivalent_wavevectors": 4, "frequency_cm-1": 24, "speed_km_per_s": 3.4, "lifetime_ps": 90, "percent_of_heat": 4.3}, {"branch": 4, "at": "q = (1/7, 0, 1/7)", "equivalent_wavevectors": 8, "frequency_cm-1": 70, "speed_km_per_s": 6.6, "lifetime_ps": 9.6, "percent_of_heat": 3.1}, {"branch": 2, "at": "q = (1/7, 0, 1/7)", "equivalent_wavevectors": 8, "frequency_cm-1": 42, "speed_km_per_s": 4.0, "lifetime_ps": 20, "percent_of_heat": 2.4}, {"branch": 4, "at": "q = (2/7, 1/7, 1/7)", "equivalent_wavevectors": 16, "frequency_cm-1": 108, "speed_km_per_s": 5.5, "lifetime_ps": 5.9, "percent_of_heat": 2.0}, {"branch": 1, "at": "q = (1/7, 0, 1/7)", "equivalent_wavevectors": 8, "frequency_cm-1": 28, "speed_km_per_s": 3.2, "lifetime_ps": 24, "percent_of_heat": 1.9}, {"branch": 4, "at": "q = (1/7, 1/7, 1/7)", "equivalent_wavevectors": 8, "frequency_cm-1": 78, "speed_km_per_s": 6.1, "lifetime_ps": 7.5, "percent_of_heat": 1.9}, {"branch": 1, "at": "q = (1/7, 1/7, 0)", "equivalent_wavevectors": 4, "frequency_cm-1": 35, "speed_km_per_s": 3.3, "lifetime_ps": 39, "percent_of_heat": 1.6}, {"branch": 1, "at": "q = (2/7, 1/7, 1/7)", "equivalent_wavevectors": 16, "frequency_cm-1": 53, "speed_km_per_s": 3.6, "lifetime_ps": 11, "percent_of_heat": 1.5}], "heat_capacity_weighted_anharmonic_linewidth_percent_of_frequency": 2.4, "that_linewidth_without_four_phonon_scattering_percent": 1.2, "cubic_forces_at_classical_thermal_displacements_percent_of_harmonic": 18, "four_phonon_percent_of_heat_carrying_phonons_scattering": 24, "tunnelling_percent_of_conductivity": 8}, "structure": {"cell": {"a": 6.564, "c": 6.4}, "sites": [["Pt", "4a", 0, 0, 0], ["Sn", "4a", 0, 0, 0.4945], ["O", "8b", 0, 0.3073, 0.0001], ["O", "8b", 0, 0.309, 0.4929]], "relaxed_in": "r²SCAN", "starting_structure": "a calculated one, made by putting other elements into a structure from the Materials Project or the Crystallography Open Database and relaxing it with the learned potential PET-OMat"}, "ground_state": {"method": "r²SCAN", "program": "dft", "energy_above_hull_meV_per_atom": 18, "magnetic_order": "none"}, "notes_on_the_results": {"notes": ["The conductivity would be 44% higher without four-phonon scattering, and unchanged in the relaxation-time approximation.", "Our own correction for the longest sound waves, which phono3py's mesh samples poorly, gives 8% of the conductivity.", "The grains' walls are taken to scatter every phonon. The conductivity in grains includes 0.65 W/(m K) of tunnelling, which was calculated again with the walls' scattering added to the modes' widths. The values by axis within one grain include tunnelling.", "Tunnelling isn't calculated again for the mean values without four-phonon scattering and with one isotope of each element, but is held at 0.65 W/(m K).", "By the fitted force constants, the lowest optical mode at Γ is 36 cm⁻¹, moving the atoms mostly perpendicular to c, with 100% of its kinetic energy on O (58% on O1 and 42% on O2); and the lowest mode of the waves that double the cell, at the zone-boundary point q = (0, 0, 1), is 78 cm⁻¹, moving the atoms mostly perpendicular to c, with 54% of its kinetic energy on Sn, 33% on Pt and 12% on O. Under 40 cm⁻¹ the fit can be off by tens of cm⁻¹, and can hide a weak instability. A mode can be low because its atoms are heavy, so these shares needn't show which atom is held most loosely. But a separate calculation by frozen waves gave 48 cm⁻¹ for the lowest optical mode at Γ. So at least one of the two calculations is off there, and the conductivity may be too.", "A separate calculation of its harmonic spectrum, by frozen waves, found no imaginary mode at its own wavevectors."]}, "run_times": {"this_property": ["Drawing of randomly displaced supercells: 2 s on 4 vCPUs (AMD EPYC).", "r²SCAN single point, 82 runs: from 7 s (48 atoms, 12 k-points) to 17 s (36 atoms, 36 k-points) on 16 vCPUs (AMD EPYC), summing to 15 min.", "r²SCAN single point, 40 runs: from 9 s (36 atoms, 12 k-points) to 28 s (36 atoms, 18 k-points) on 4 vCPUs (AMD EPYC), summing to 11 min.", "r²SCAN DFPT permittivity and Born charges with their ground state (12 atoms, 192 k-points, further k-points of its own for the field's response): 27 s on 16 vCPUs (AMD EPYC).", "phono3py and FourPhonon, phonon Boltzmann transport with three-phonon scattering and randomly sampled four-phonon processes, after a fit of force constants to given forces (12 atoms, 686 three-phonon q-points): 4.2 min on 16 vCPUs (AMD EPYC).", "Together these used 6.0 vCPU-hours."]}}